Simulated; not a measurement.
{"formula": "CdGeN2", "space_group": "Pna2_1", "property": "electronic permittivity and Born charges", "method": {"name": "HSE06 perturbation theory, with the ions held, on the structure from r²SCAN", "program": "dft", "known_error": "In our tests of HSE06 on 19 crystals without moments, the electronic permittivity was typically 2% from the measured one, and at worst 35% too low."}, "notes": ["Those differ slightly, which adds to the error of any difference between the runs, and can by itself fail a check.", "The indices and the reflectance, at normal incidence, hold well below the gap and above the vibrations, and the polarisability is by Clausius and Mossotti's relation. A single permittivity is a mean over directions, and the single index and the reflectance follow from the mean electronic permittivity. The principal indices are listed lowest first, and the birefringence is their spread.", "Tensors have x along a and y in the plane of a and b, and a Born tensor is that of the atom at its site's listed position, with a row for each direction of the field. An element's sites are numbered in the structure's order.", "The structure's stability wasn't tested in HSE06.", "The remaining notes are on the crystal's structure and ground state.", "The gap in r²SCAN is typically 20 to 30% too narrow, by our tests."], "caution": "Some of these results are doubtful; see the notes after them.", "structure": {"cell": {"a": 5.613, "b": 6.891, "c": 5.425}, "sites": [["Cd", "4a", 0.0789, 0.1236, 0], ["Ge", "4a", 0.0662, 0.6254, 0.0033], ["N", "4a", 0.0475, 0.5928, 0.3435], ["N", "4a", 0.1143, 0.1576, 0.4151]], "relaxed_in": "r²SCAN", "starting_structure": "a calculated one from the Materials Project"}, "values": {"electronic_permittivity": 5.62, "refractive_index": 2.37, "principal_refractive_indices": [2.346, 2.381, 2.382], "birefringence": 0.037, "reflectance_below_the_gap": 0.165, "electronic_polarisability_Å3_per_formula_unit": 7.59, "electronic_permittivity_tensor": [[5.5, 0, 0], [0, 5.67, 0], [0, 0, 5.67]], "born_charges_e": [{"site": "Cd", "mean": 2.23, "tensor": [[2.1, 0.04, -0.03], [0.04, 2.29, 0], [-0.02, 0.01, 2.31]]}, {"site": "Ge", "mean": 3.28, "tensor": [[3.32, -0.04, 0.01], [0.03, 3.2, -0.04], [0.03, 0.02, 3.31]]}, {"site": "N1", "mean": -2.75, "tensor": [[-2.31, -0.14, 0.13], [-0.24, -2.77, 0.44], [0.11, 0.42, -3.18]]}, {"site": "N2", "mean": -2.76, "tensor": [[-3.11, 0.36, -0.08], [0.43, -2.72, -0.14], [-0.08, -0.1, -2.45]]}]}, "ground_state": {"method": "r²SCAN", "program": "dft", "energy_above_hull_meV_per_atom": 0, "magnetic_order": "none"}, "notes_on_the_results": {"notes": ["The field's k-mesh was a little too coarse. So HSE06's response is corrected by two thirds of the change that r²SCAN shows from that mesh to a converged one, since HSE06's electronic permittivity changed by about that share in our tests. Uncorrected, the mean electronic permittivity is 5.52.", "Where the gap without exact exchange is narrow or closed, as it is here, HSE06's electronic permittivity can be far off."]}, "run_times": {"this_property": ["HSE06 single point (16 atoms, 36 k-points): 31 s on 16 vCPUs (AMD EPYC).", "HSE06 DFPT permittivity and Born charges with their ground state (16 atoms, 36 k-points): 23 min on 16 vCPUs (AMD EPYC).", "r²SCAN DFPT permittivity and Born charges with their ground state (16 atoms, 36 k-points): 67 s on 16 vCPUs (AMD EPYC).", "r²SCAN DFPT permittivity and Born charges with their ground state (16 atoms, 120 k-points, further k-points of its own for the field's response): 84 s on 16 vCPUs (AMD EPYC).", "Together these used 6.9 vCPU-hours."]}}